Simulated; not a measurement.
{"film": "amorphous In–Zn oxide (In:Zn = 1:3)", "defect": "a proton", "series": "Protons in whole cells of amorphous In–Ga–Zn oxides, from film to film", "method": "Plane-wave PAW DFT in our DFT code, at the one k-point (¼, ¼, ¼) and at the film's own fixed lattice. r²SCAN found the structures, with the middle of a smooth cutoff at 330 eV in the searches and then at 540 eV. HSE06, DD-PBE0 and HISS are single points at those structures, at 510 eV. DD-PBE0 has 1/ε∞ = 0.252 of exact exchange, by the film's calculated ε∞, and HISS is a double range-separated hybrid. An even number of electrons was relaxed without spin, and then tested for a lower magnetic state in r²SCAN, but not in the hybrids. \"HSE06, relaxed\" has each structure converged again in HSE06. The search alone was at the k-point (½, ½, ½). A site is named by the metals about its O in the perfect film. The proton was relaxed from three starts on every O, and from more on the lower ones, with no anneal of the film. The hydride was relaxed in holes throughout the cell, and again about the lowest. A minimum or a hop wasn't kept if its atoms that move over 0.5 Å are 20 or more, and form a chain across the cell, and so join their own images. A glass can relax for good when it's disturbed. So at low or limiting minima the defect was undone and the film relaxed, and any gain of over 0.05 eV was added back there, and at each minimum that is nearer to that film than to the first. That test can miss a gain, so a low site may still owe some of its depth to one. It can also find a gain that a form hadn't taken, which puts that form too high. At −1, H was also searched throughout the cell as a hydroxyl beside two electrons that metals trap, mostly by drawing two metals together as the O between them made way. That search was at (¼, ¼, ¼), and passed over any form whose undoing left the glass itself lower. Each such form has its own correction for images. It had no hops, so how fast it arises is unknown. Hops between those minima were then tried in rounds, the likeliest to carry the flow first, by nudged elastic bands or from guessed saddles, and each saddle was converged and relaxed down both sides. It gets the lesser of their gains, and lies no lower than either. A converged elastic band also joins its own ends, at its top, and a low one that failed to was run longer, with twice the images. A band can step over a narrow saddle or a gain, or pass through a minimum or a hop that spans the cell, and so may join its ends too low. The search paired only minima whose O lie within 3.5 Å in the perfect film, and tried at most two hops between two O. But the film can shift two O together, so a last stage also allowed pairs whose O lie further apart, and any hop that was guessed to be low. It tried those that were likely to lower the way across, in up to six rounds. The long-range barrier is the top of the lowest way that was found from a site to its own periodic image, over the cell's lowest site, without the zero-point energy. The diffusivity D is that of one defect in equilibrium on the whole periodic network, as the mean of three axes. The search aims at the lowest way in any direction, so D is often that of one channel, which repeats from cell to cell. Rates are from harmonic transition-state theory with quantum modes and no thermal expansion, times Skodje and Truhlar's tunnelling factor for a parabolic barrier. A prefactor is one saddle's rate divided by exp(−barrier/kT), so it includes the zero-point energy, which the barrier leaves out. Every method's rate has r²SCAN's prefactor, in which any other mode within 15 cm⁻¹ of zero counts as 15. The modes are the whole cell's, at the search's settings. A site's share of the time includes its vibrations' free energy, and a rate from the lowest site counts only for that site's share. Only the sites and saddles that matter most were converged at 540 eV, and have their own hybrids and modes. The rest keep the search's energies, moved as those moved on average, though a hybrid can reorder them by a few tenths of an eV. A linear fit of ours, of the hybrids' energies to interatomic distances, then picked any further minima of charge +1 that a hybrid might put under the lowest, and up to three of those were converged too. One was passed over if it lay in another relaxed film, or if its own or a neighbour's undoing showed a gain in r²SCAN, or by that fit one of over half its depth in a hybrid. No value is the fit's. It also picked saddles to converge, where their assumed heights made a hybrid's way across seem too low or too high. A step's free energy is never taken as lower than that of either end. Where unconverged minima more than halved D in that way, the weightiest were converged too. A missed hop would make D too low, and a missed deeper site too high. A real film also has rarer and deeper sites than one cell, and other defects that trap, so fewer defects should move more slowly there. A formation energy has the Fermi level at the same method's conduction edge, with the atoms at rest, counts O from ½O₂ and H from ½H₂, and has Kumagai and Oba's correction for a charge's images, as the mean over the cell's converged structures at that charge. The level is the Fermi level at which the lowest forms that were found at the two charges tie, wherever they lie in the cell. It's counted from that edge, so one in the gap is negative. D at the edge is for the Fermi level at the conduction edge, if the proton freely becomes the cell's lowest hydride or, where that was searched, its lowest hydroxyl beside two trapped electrons, which are assumed not to move. It counts H's own three modes in each. A hydride can in fact hop, which may raise it by several decades where the (+1/−1) level is in the gap, while a lower form at −1 would lower it. In, Ga and Zn count as bonded to O within 2.65, 2.35 and 2.5 Å, and to H within 2.45, 2.2 and 2.25. A bond to O is broken or made if it passes that by 0.15 Å on both sides.", "film's_making": "The film is modelled by 7 cubic, periodic and stoichiometric cells of 153 atoms, with no surface and no hydrogen of their own. A learned potential cooled each from a melt, at 30 K/ps from 1,900 to 700 K, at no pressure. Most compositions were cooled more slowly, but those like this one then tend to crystallise. 3 more of this film's cells were dropped for beginning to crystallise. r²SCAN relaxed the cells to zero pressure, though a cube keeps a shear stress of about 1 GPa, and aged them: it put a vacancy (neutral, and +2) or a proton at each O, or a hydride beside each metal atom, relaxed, undid that and relaxed again, and kept any form that was over 0.04 eV lower with no O–O or metal–metal bond. A wider search can still find lower ones. A sputtered or ALD film isn't made so, and its structure may differ.", "known_errors": "In six cells of different compositions, r²SCAN's search went on with more starts at every O and about 70% more hops, but within its limits on which minima it pairs. That moved the barrier by at most 0.04 eV (3%), and D at 300 °C by at most 0.4 of a decade. An anneal by a learned potential, of 32 ps at up to 900 K, then led to a deeper site in two, by 0.12 and 0.18 eV (9 and 15% of the barrier, and about a decade in D), or in all six, by up to 0.5, if changes that span the cell count. In 14 cells the lowest site and the two weightiest saddles were converged again in a cell eight times as large, in r²SCAN at the lower cutoff and with no new search. The heights of 27 saddles moved by 0.12 eV (root mean square; 9% of the mean barrier), and by up to 0.3, while 1 didn't converge. None of those cells was of lowered density. Some of a site's depth in a hybrid may be a gain of the film's that r²SCAN lacks. The remaining tests were of single hops in such films. At the full cutoff and with opposite finite differences, 12 hops' r²SCAN prefactors moved by 0.08 of a decade (root mean square; 20%), but the harmonic approximation itself wasn't tested. At the same structures, 31 r²SCAN barriers differed in VASP by 0.05 eV (root mean square; 6%). Against the RPA at the same structures, 36 barriers of defects with H were on average 12% lower in r²SCAN, and 7 to 8% in HSE06 and DD-PBE0, while HISS's scattered by 12%. For 24 of bare vacancies, the root mean square difference was 5% in HSE06 and DD-PBE0, 10% in r²SCAN and 14% in HISS.", "lab_check": "For H⁺ in crystalline In₂O₃, HSE06's diffusivity at 450 °C was 6 times the measured one, within our bar of 30 times, but its activation energy was 44% (0.21 eV) too high, which misses our bar of 25%. In amorphous InGaZnO₄, HSE06's diffusivity (a geometric mean of eight cells) was off from four measured ones by a factor of 12 (from the logarithms' root mean square), within the bar of 30, being about 12 times too low at 100 °C and 19 times too high at 400. Its activation energy was 54% (0.44 eV) over the slope through those four, which misses the bar of 25%, and the other methods' were 46 to 68% over. The search was widened after the first comparison, in which HSE06 had a factor of 14 and 61%. The four are from one study, by way of a later paper's figure, of films rich in H whose ratio we took to be 1:1:1, and don't lie on one line: deuterium's slope up to 200 °C is 0.89 eV, and H's from 300 °C is 1.29. In crystalline ZnO, where we set no bar as measured slopes disagree, HSE06's diffusivity at 300 °C was about 85 times two measured ones, which traps may lower. Models of films' anneals and transistors' drift that were built on like calculations have missed their tests against measurements.", "cell": {"name": "cell 5", "atoms": "In18 Zn54 O81", "side_Å": 12.4, "film's_density_g/cm³": 6.03, "defects_per_cm³": "5e+20"}, "search": "372 relaxations and 360 tried hops gave 357 minima and 292 saddles that were kept. Of those, 5 sites and 8 tops were converged at 540 eV and kept, which in r²SCAN at 300 °C have 100% of the defect's time and 37% of the resistance. The main ones are given.", "lowest_sites": [{"site": "O 142 (Zn4)", "hydrogen": [{"nearest_O_Å": 0.992, "next_O_Å": 1.73, "between_those_O_Å": 2.72, "nearest_O's_metals": "Zn at 1.91 Å (4 O), Zn at 1.93 Å (4 O)", "Bader_charge_e": 0.62}], "film's_change": {"furthest_move": "Zn by 2.59 Å", "move_over_0.5_Å": "2 Zn and 4 O", "bonds_broken": "2 In–O and 3 Zn–O", "bonds_made": "1 In–O and 3 Zn–O"}, "over_the_lowest_eV": {"r²SCAN": 0.0, "HSE06": 0.0, "DD-PBE0": 0.0, "HISS": 0.0, "HSE06, relaxed": 0.0}, "share_of_the_defect's_time_in_r²SCAN": {"100 °C": "69%", "400 °C": "45%"}}, {"site": "O 142 (Zn4)", "hydrogen": [{"nearest_O_Å": 0.996, "next_O_Å": 1.71, "between_those_O_Å": 2.69, "nearest_O's_metals": "Zn at 1.94 Å (4 O), Zn at 2.00 Å (4 O), Zn at 2.18 Å (4 O)", "Bader_charge_e": 0.63}], "film's_change": {"furthest_move": "Zn by 2.47 Å", "move_over_0.5_Å": "1 Zn, 1 In and 1 O", "bonds_broken": "1 In–O and 3 Zn–O", "bonds_made": "1 In–O and 2 Zn–O"}, "over_the_lowest_eV": {"r²SCAN": 0.08, "HSE06": 0.13, "DD-PBE0": 0.12, "HISS": 0.15, "HSE06, relaxed": 0.12}, "share_of_the_defect's_time_in_r²SCAN": {"100 °C": "31%", "400 °C": "54%"}}], "lowest_way_across_in_r²SCAN": {"steps": 30, "sites": "O 146 (Zn4), O 124 (Zn4), O 137 (InZn3), O 94 (InZn3), O 107 (InZn3), O 149 (Zn4), O 85 (InZn3), O 74 (In3), O 152 (In2Zn2), O 101 (In2Zn), O 141 (InZn3), O 134 (InZn3), O 144 (Zn4), O 146 (Zn4)"}, "limiting_steps": [{"step": "the proton turns on its O", "top": "a saddle", "sites": ["InZn3"], "H_moves_Å": 1.25, "film's_change": {"furthest_move": "O by 0.85 Å", "move_over_0.5_Å": "2 O", "bonds_broken": "1 Zn–O", "bonds_made": "1 In–O and 2 Zn–O"}, "hydrogen": [{"nearest_O_Å": 0.966, "next_O_Å": 2.15, "between_those_O_Å": 2.67, "nearest_O's_metals": "Zn at 2.07 Å (5 O), In at 2.13 Å (5 O), Zn at 2.16 Å (4 O)", "Bader_charge_e": 0.57}], "atoms_within_3.5_Å_of_the_moving_H_xyz": "H 0.00 0.00 0.00; O -0.76 -0.03 0.59; O 1.49 1.39 0.69; Zn 0.68 0.54 2.10; Zn -0.17 -2.08 -1.18; Zn -2.06 1.57 0.66; In 0.97 2.26 -1.11; In -1.89 -1.59 1.51; O -1.31 -1.12 -2.37; O 1.76 -1.93 -1.50; O -0.91 2.94 -0.24; O -0.57 -3.05 0.48; O 1.04 -1.34 2.69; O -0.29 1.97 -2.69; Zn -3.02 -0.51 -1.52; O 2.84 1.22 -1.57", "imaginary_wavenumber_cm⁻¹": 86, "over_the_lowest_site_eV": {"r²SCAN": 1.29, "HSE06": 1.35, "DD-PBE0": 1.34, "HISS": 1.26, "HSE06, relaxed": 1.33}, "prefactor_from_r²SCAN's_lowest_site_THz": {"100 °C": 5.2, "200 °C": 6.1, "300 °C": 6.9, "400 °C": 7.5}, "share_of_the_network's_resistance_in_r²SCAN": {"100 °C": "17%", "400 °C": "6%"}}, {"step": "the proton moves to another O", "top": "a saddle", "sites": ["Zn4", "Zn4"], "H_moves_Å": 1.77, "film's_change": {"furthest_move": "Zn by 0.73 Å", "move_over_0.5_Å": "1 Zn", "bonds_broken": "1 Zn–O"}, "hydrogen": [{"nearest_O_Å": 1.226, "next_O_Å": 1.24, "between_those_O_Å": 2.44, "nearest_O's_metals": "Zn at 1.92 Å (3 O), Zn at 2.06 Å (4 O), Zn at 2.06 Å (5 O)", "Bader_charge_e": 0.6}], "atoms_within_3.5_Å_of_the_moving_H_xyz": "H 0.00 0.00 0.00; O 0.43 1.12 0.25; O -0.62 -1.07 0.01; Zn 0.51 0.32 1.99; Zn -2.14 -0.18 -0.95; Zn -1.34 2.12 0.59; Zn 0.83 0.10 -2.56; Zn -0.35 -2.24 -1.55; Zn -1.24 -1.97 1.70; O -1.06 -0.42 -2.65; O 1.94 -0.99 1.90; O 2.05 -1.29 -1.70; Zn 2.18 2.04 -0.31; Zn 2.45 -1.76 0.17; O -2.20 1.74 -1.29; O -2.68 0.90 1.42; O -0.76 -0.56 3.11; O 2.18 1.48 -2.23", "imaginary_wavenumber_cm⁻¹": 986, "over_the_lowest_site_eV": {"r²SCAN": 1.41, "HSE06": 1.45, "DD-PBE0": 1.46, "HISS": 1.53, "HSE06, relaxed": 1.44}, "prefactor_from_r²SCAN's_lowest_site_THz": {"100 °C": 810.0, "200 °C": 420.0, "300 °C": 280.0, "400 °C": 210.0}, "share_of_the_network's_resistance_in_r²SCAN": {"100 °C": "11%", "400 °C": "9%"}, "sets_the_barrier_in": ["r²SCAN", "HSE06", "DD-PBE0", "HSE06, relaxed"]}, {"step": "the proton turns on its O", "top": "a saddle", "sites": ["Zn4"], "H_moves_Å": 1.97, "film's_change": {"furthest_move": "Zn by 0.66 Å", "move_over_0.5_Å": "1 Zn", "bonds_broken": "1 Zn–O"}, "hydrogen": [{"nearest_O_Å": 0.967, "next_O_Å": 2.2, "between_those_O_Å": 2.97, "nearest_O's_metals": "Zn at 2.01 Å (4 O), Zn at 2.02 Å (4 O), Zn at 2.30 Å (5 O), Zn at 2.47 Å (4 O)", "Bader_charge_e": 0.55}], "atoms_within_3.5_Å_of_the_moving_H_xyz": "H 0.00 0.00 0.00; O -0.96 -0.07 0.11; Zn 0.25 1.48 1.60; O 1.43 -0.31 -1.64; Zn -0.40 -1.13 -1.86; O 1.78 0.24 1.70; Zn 0.68 1.51 -1.84; Zn 2.40 -0.66 0.05; O 0.40 2.48 -0.03; Zn -1.43 -0.88 1.89; Zn -2.16 1.06 -1.04; O -1.05 0.79 -2.70; O -0.29 -2.37 2.02; O -0.84 0.70 2.99; O -1.91 -2.28 -1.54; Zn 1.29 -1.43 2.75; O 2.12 -2.63 0.00", "imaginary_wavenumber_cm⁻¹": 107, "over_the_lowest_site_eV": {"r²SCAN": 1.36, "HSE06": 1.4, "DD-PBE0": 1.4, "HISS": 1.41, "HSE06, relaxed": 1.39}, "prefactor_from_r²SCAN's_lowest_site_THz": {"100 °C": 74.0, "200 °C": 81.0, "300 °C": 87.0, "400 °C": 92.0}, "share_of_the_network's_resistance_in_r²SCAN": {"100 °C": "7%", "400 °C": "5%"}}, {"step": "the proton moves to another O", "top": "a saddle", "sites": ["InZn3", "InZn3"], "H_moves_Å": 3.0, "film's_change": {"furthest_move": "Zn by 0.66 Å", "move_over_0.5_Å": "1 Zn", "bonds_broken": "1 Zn–O", "bonds_made": "1 In–O and 1 Zn–O"}, "hydrogen": [{"nearest_O_Å": 1.199, "next_O_Å": 1.25, "between_those_O_Å": 2.43, "nearest_O's_metals": "Zn at 2.17 Å (4 O), In at 2.17 Å (5 O), Zn at 2.20 Å (4 O), Zn at 2.31 Å (5 O)", "Bader_charge_e": 0.58}], "atoms_within_3.5_Å_of_the_moving_H_xyz": "H 0.00 0.00 0.00; O -0.40 0.50 -1.01; O 0.46 -0.80 0.85; Zn -0.06 -1.78 -0.94; Zn -1.22 -0.22 1.84; In 1.69 1.08 -1.14; Zn -2.17 1.61 -0.34; O -2.81 -0.08 0.60; O -1.22 1.66 2.22; O 1.85 2.36 0.44; Zn -0.46 0.02 -3.12; Zn 1.91 -1.20 2.23; O -1.51 -2.85 -0.09; O 1.74 -2.41 -1.43; O 1.44 0.26 -3.12", "imaginary_wavenumber_cm⁻¹": 1032, "over_the_lowest_site_eV": {"r²SCAN": 1.54, "HSE06": 1.48, "DD-PBE0": 1.48, "HISS": 1.46, "HSE06, relaxed": 1.47}, "prefactor_from_r²SCAN's_lowest_site_THz": {"100 °C": 170.0, "200 °C": 72.0, "300 °C": 43.0, "400 °C": 31.0}, "share_of_the_network's_resistance_in_r²SCAN": {"100 °C": "1%", "400 °C": "4%"}, "sets_the_barrier_in": ["HISS"]}], "long-range_barrier_eV": {"r²SCAN": 1.41, "HSE06": 1.45, "DD-PBE0": 1.46, "HISS": 1.46, "HSE06, relaxed": 1.44}, "its_range_across_methods": {"eV": 0.05, "percent_of_their_mean": 3}, "that_barrier_plus_the_lowest_site's_formation_energy_eV": {"r²SCAN": -0.08, "HSE06": 0.16, "DD-PBE0": 0.47, "HISS": 0.5, "HSE06, relaxed": 0.18}, "level_(+1/−1)_between_the_lowest_forms,_with_H⁻_alone_at_−1,_from_the_conduction_edge_eV": {"r²SCAN": 1.4, "HSE06": 1.23, "DD-PBE0": 0.92, "HISS": 0.86, "HSE06, relaxed": 1.2}, "that_level_with_the_lower_of_H⁻_and_a_hydroxyl_beside_two_trapped_electrons_eV": {"r²SCAN": 1.0, "HSE06": 0.81, "DD-PBE0": 0.5, "HISS": 0.51, "HSE06, relaxed": 0.79}, "methods_agree_on_that_one's_sign": true, "diffusivity": {"100 °C": {"log10_of_D_in_cm²/s": {"r²SCAN": -19.5, "HSE06": -19.8, "DD-PBE0": -19.8, "HISS": -19.7, "HSE06, relaxed": -19.7}, "range_in_decades": 0.3, "log10_of_D_at_the_edge": "the same", "proton's_over_deuteron's_in_r²SCAN": 1.8}, "200 °C": {"log10_of_D_in_cm²/s": {"r²SCAN": -15.8, "HSE06": -16.0, "DD-PBE0": -16.0, "HISS": -15.9, "HSE06, relaxed": -15.9}, "range_in_decades": 0.1, "log10_of_D_at_the_edge": "the same", "proton's_over_deuteron's_in_r²SCAN": 1.5}, "300 °C": {"log10_of_D_in_cm²/s": {"r²SCAN": -13.4, "HSE06": -13.5, "DD-PBE0": -13.5, "HISS": -13.4, "HSE06, relaxed": -13.4}, "range_in_decades": 0.1, "log10_of_D_at_the_edge": "the same", "proton's_over_deuteron's_in_r²SCAN": 1.4}, "400 °C": {"log10_of_D_in_cm²/s": {"r²SCAN": -11.7, "HSE06": -11.7, "DD-PBE0": -11.7, "HISS": -11.6, "HSE06, relaxed": -11.7}, "range_in_decades": 0.1, "log10_of_D_at_the_edge": "the same", "proton's_over_deuteron's_in_r²SCAN": 1.4}}, "Arrhenius_fit_of_D": {"activation_energy_eV": {"r²SCAN": 1.3, "HSE06": 1.34, "DD-PBE0": 1.34, "HISS": 1.34, "HSE06, relaxed": 1.33}, "log10_of_D0_in_cm²/s": {"r²SCAN": -2.0, "HSE06": -1.7, "DD-PBE0": -1.7, "HISS": -1.6, "HSE06, relaxed": -1.7}}, "notes": ["The defect was undone at 77 minima of charge +1, and the film gained under 0.05 eV at each."], "run_times": ["rough r²SCAN relaxations of a search, in our DFT code, 83 runs (153 atoms): 39 to 238 s each on 4 vCPUs (AMD EPYC, Intel Xeon).", "rough r²SCAN searches for saddles, from guesses or nudged elastic bands, with their descents, in our DFT code, 120 runs (154 atoms): 610 to 3,982 s each on 4 vCPUs (AMD EPYC, Intel Xeon).", "rough r²SCAN nudged elastic bands with twice the images, and their saddles and descents, in our DFT code (154 atoms): 503 s on 8 vCPUs (AMD EPYC).", "r²SCAN relaxation and single point, in our DFT code, 5 runs (154 atoms): 11 to 18 s each on one H200.", "single points in HSE06, DD-PBE0, HISS, with the search for lower states, in our DFT code, 12 runs (154 atoms): 33 to 58 s each on one H200.", "HSE06 relaxation and single point, in our DFT code, 5 runs (154 atoms): 17 to 25 s each on one H200.", "the whole cell's rough r²SCAN force constants, by finite differences, in our DFT code, 12 runs (154 atoms): 94 to 135 s each on one H200.", "r²SCAN saddle search and single point, in our DFT code, 7 runs (154 atoms): 11 to 20 s each on one H200.", "HSE06 saddle search and single point, in our DFT code, 7 runs (154 atoms): 20 to 32 s each on one H200.", "the molecule H₂ in each method, in our DFT code (2 atoms): 55 s on one H200.", "r²SCAN saddle search and single point, in our DFT code (154 atoms): 214 s on 8 vCPUs (AMD EPYC).", "single points in HSE06, DD-PBE0, HISS, with the search for lower states, in our DFT code (154 atoms): 44 s on one H100.", "HSE06 saddle search and single point, in our DFT code (154 atoms): 40 s on one H100.", "the whole cell's rough r²SCAN force constants, by finite differences, in our DFT code (154 atoms): 118 s on one H100."]}